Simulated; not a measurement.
{"material": "Ta₂Si on ZnO(0001)", "family": "contacts to zinc oxide and gallium oxide", "design": {"semiconductor": "ZnO", "face": "(0001)", "contact": "Ta2Si"}, "name": "Ta₂Si on ZnO(0001)", "semiconductor": "ZnO", "semiconductor_face": "(0001)", "contact": "Ta2Si", "contact_structure": "CuAl₂ type", "contact_space_group": "I4/mcm", "spin": "none, so any magnetic order is left out", "terminating_element": null, "segregated_element": null, "method": "Periodic cells of alternating semiconductor and contact, each with two interfaces and its own orientation of the contact, which takes the strain. The learned potential PET-MAD chose each cell's endings and arrangement. Our DFT code then relaxed all but the semiconductor's middle in r²SCAN (PAW, 480 eV). A barrier joins r²SCAN's Fermi level to the bulk's HSE06 band edges through the electrostatic potential in that middle, with spin–orbit coupling in the valence edge. It is the named face's, and the interface energy is the mean of that face's and the opposite one's. The interface energy is against the bulk semiconductor and the strained contact, whose strain energy is the learned potential's, at the chemical potentials given, which are in the middle of any range that is left free, and against the pure element for any added atoms. That with no reservoir has each cell at the potentials that favour it least, of those that the two crystals allow. A relaxation has settled once its forces are under 0.12 eV/Å and the next step promises under 0.03 eV, or once they are under 0.35 eV/Å and two steps have gained under 0.03 eV.", "check_against_measurements": {"summary": "This method failed its comparison with measurements on such contacts. Against published electron barriers of 28 contacts on ZnO and β-Ga₂O₃, it was 0.57 eV off (root mean square), and 0.28 eV too low on average. The difference between two contacts was 0.75 eV off, which is worse than the 0.25 eV of predicting none, as it makes barriers vary with the metal far more than measured ones do. Compounds and interface energies are unchecked. That comparison came before the search was made to favour stoichiometric faces, and a rerun of most of its cases was still worse than predicting none. The calculated gaps of ZnO and β-Ga₂O₃ are only 2.50 and 4.19 eV, against a measured 3.35 (as quoted in Allen's thesis, University of Canterbury, 2008) and 4.88 (as quoted by Mock et al., Physical Review B 96, 245205, 2017), so hole barriers are probably too low. So these values are this method's, and aren't known to be a real contact's.", "properties": {}}, "notes": ["on this polar face the barrier is rough, as the potential's slope in the semiconductor's middle is followed in a straight line to the face", "every interface is clean and at 0 K; the search lets the outer 3 to 4 Å of each crystal mix, which for a reactive metal can take up most or all of the contact, as that may be only 11 Å thick", "the search is short and can miss the lowest arrangement, and the barriers have no image lowering or band bending", "the k-mesh is shifted to leave out the zone's centre, so states at a band's very edge aren't sampled; a negative barrier means that the Fermi level lies in the band, and its size is rough", "VASP supplied the band edges' small steps from the k-mesh to the true extrema, and the spin–orbit shift", "in choosing the cells, any more or less O than a stoichiometric face has was priced at whichever end of the semiconductor's range of chemical potentials favours it least", "the search could add or remove outer atoms, so the element that meets the contact needn't be the one that usually ends this face"], "caution": "Some of these results are doubtful; see the notes after them.", "electron_barrier_eV": -0.75, "hole_barrier_eV": 3.25, "hse06_band_gap_eV": 2.5, "interface_energy_J_per_m2": -1.08, "interface_energy_with_no_reservoir_J_per_m2": 1.23, "values_are": "means over the cells", "cells_without_a_result": 0, "barrier_standard_error_eV": 0.27, "barrier_standard_error_is": "from the 0.27 eV by which such a contact's cells usually scatter", "chemical_potentials_against_the_elements_eV": {"Zn": -1.64, "O": -1.64, "Ta": -0.46, "Si": -0.92}, "cells": [{"contact_face": "(110)", "contact_strains_percent": [-1.7, -2.1], "area_angstrom2": 63.6, "formula": "O65Si18Ta44Zn56", "electron_barrier_eV": -0.75, "hole_barrier_eV": 3.25, "interface_energy_J_per_m2": -1.08, "rough_electron_barrier_at_the_opposite_face_eV": 0.37, "k_mesh": [4, 4, 1], "largest_force_eV_per_angstrom": 0.077, "relaxation_settled": true, "thickest_mixed_layer_angstrom": 0.0, "contact_atoms": 62, "contact_atoms_over_3.6_angstrom_from_the_semiconductors": 38, "structure_from_the_learned_potential": {"lattice_angstrom": [[-1.619, 8.415, 0.0], [-6.478, -5.61, 0.0], [3.05, 7.039, 37.534]], "species": ["Ta", "Ta", "Ta", "Si", "Si", "Si", "Si", "Si", "Si", "Ta", "Ta", "Ta", "Ta", "Ta", "Ta", "Ta", "Ta", "Ta", "O", "O", "O", "O", "O", "O", "O", "O", "Zn", "Zn", "Zn", "Zn", "Zn", "Zn", "Zn", "O", "O", "O", "O", "O", "O", "O", "Zn", "Zn", "Zn", "Zn", "Zn", "Zn", "Zn", "O", "O", "O", "O", "O", "O", "O", "Zn", "Zn", "Zn", "Zn", "Zn", "Zn", "Zn", "O", "O", "O", "O", "O", "O", "O", "Zn", "Zn", "Zn", "Zn", "Zn", "Zn", "Zn", "O", "O", "O", "O", "O", "O", "O", "Zn", "Zn", "Zn", "Zn", "Zn", "Zn", "Zn", "O", "O", "O", "O", "O", "O", "O", "Zn", "Zn", "Zn", "Zn", "Zn", "Zn", "Zn", "O", "O", "O", "O", "O", "O", "O", "Zn", "Zn", "Zn", "Zn", "Zn", "Zn", "Zn", "Zn", "Zn", "O", "O", "Zn", "O", "O", "O", "Zn", "Zn", "Zn", "O", "O", "Zn", "O", "O", "O", "O", "O", "O", "Ta", "O", "Ta", "O", "Ta", "Ta", "Ta", "Ta", "Ta", "Ta", "Ta", "Ta", "Ta", "Si", "Si", "Si", "Si", "Si", "Si", "Ta", "Ta", "Ta", "Ta", "Ta", "Ta", "Ta", "Ta", "Ta", "Ta", "Ta", "Ta", "Si", "Si", "Si", "Si", "Si", "Si", "Ta", "Ta", "Ta", "Ta", "Ta", "Ta", "Ta", "Ta", "Ta"], "cartesian_positions_angstrom": [[-3.375, -2.744, -15.701], [-6.614, 0.998, -15.696], [-1.763, 1.925, -15.67], [-0.936, 4.256, -14.926], [-5.774, 3.347, -14.91], [-5.794, -3.236, -14.899], [-2.571, -0.436, -14.881], [-2.581, 6.105, -14.875], [-4.164, 1.447, -14.875], [-5.048, -0.862, -14.051], [-0.118, 0.018, -14.026], [-3.338, 3.776, -13.963], [-0.725, 2.716, -12.727], [-4.406, -3.588, -12.735], [-5.438, 1.978, -12.7], [-1.227, 5.668, -12.672], [-2.396, -1.865, -12.672], [-2.844, 0.835, -12.642], [-7.398, 2.053, -12.323], [-2.202, 3.925, -12.203], [-5.661, -2.886, -11.292], [-4.286, 1.604, -11.246], [-2.725, 6.15, -11.207], [-1.58, 1.6, -11.178], [-3.131, -0.687, -11.108], [-6.744, -0.059, -10.73], [-4.992, -0.898, -10.371], [-4.709, 4.43, -10.286], [-6.282, -4.333, -10.029], [-1.426, -0.663, -10.01], [-3.042, 2.491, -9.97], [-1.989, 4.643, -9.94], [-6.956, 1.79, -9.91], [-4.865, -0.953, -8.382], [-4.869, 4.684, -8.279], [-6.477, -3.74, -8.154], [-3.224, 1.858, -8.13], [-1.649, -0.932, -8.099], [-6.446, 1.835, -8.029], [-1.617, 4.723, -8.02], [-4.846, -2.785, -7.595], [-3.31, -0.012, -7.557], [-4.841, 2.832, -7.515], [-6.407, -0.055, -7.488], [-1.594, 2.806, -7.48], [-3.3, 5.612, -7.471], [-1.623, 8.412, -7.427], [-4.852, -2.798, -5.614], [-6.458, -0.017, -5.527], [-3.259, -0.002, -5.582], [-4.852, 2.817, -5.549], [0.002, 0.003, -5.488], [-1.614, 2.803, -5.521], [-3.258, 5.616, -5.52], [-6.459, -3.722, -4.898], [-1.625, 4.682, -4.905], [-4.847, -0.954, -4.893], [-6.461, 1.857, -4.903], [-1.643, -0.923, -4.898], [-3.241, 1.862, -4.907], [-4.878, 4.676, -4.897], [-6.478, -3.74, -2.929], [-1.619, 4.675, -2.929], [-4.858, -0.935, -2.929], [-6.478, 1.87, -2.929], [-1.619, -0.935, -2.929], [-3.239, 1.87, -2.929], [-4.858, 4.675, -2.929], [-4.858, -2.805, -2.296], [-6.478, 0.0, -2.296], [-3.239, 0.0, -2.296], [-4.858, 2.805, -2.296], [0.0, 0.0, -2.296], [-1.619, 2.805, -2.296], [-3.239, 5.61, -2.296], [-4.858, -2.805, -0.316], [-6.478, 0.0, -0.316], [-3.239, 0.0, -0.316], [-4.858, 2.805, -0.316], [0.0, 0.0, -0.316], [-1.619, 2.805, -0.316], [-3.239, 5.61, -0.316], [-6.478, -3.74, 0.316], [-1.619, 4.675, 0.316], [-4.858, -0.935, 0.316], [-6.478, 1.87, 0.316], [-1.619, -0.935, 0.316], [-3.239, 1.87, 0.316], [-4.858, 4.675, 0.316], [-6.478, -3.74, 2.296], [-1.619, 4.675, 2.296], [-4.858, -0.935, 2.296], [-6.478, 1.87, 2.296], [-1.619, -0.935, 2.296], [-3.239, 1.87, 2.296], [-4.858, 4.675, 2.296], [-4.858, -2.805, 2.929], [-6.478, 0.0, 2.929], [-3.239, 0.0, 2.929], [-4.858, 2.805, 2.929], [0.0, 0.0, 2.929], [-1.619, 2.805, 2.929], [-3.239, 5.61, 2.929], [-4.848, -2.807, 4.927], [-6.504, -0.03, 4.909], [-3.259, -0.027, 4.943], [-4.847, 2.813, 4.986], [-0.04, 0.025, 4.918], [-1.617, 2.834, 4.931], [-3.185, 5.603, 4.952], [-6.483, -3.715, 5.508], [-1.594, 4.659, 5.644], [-4.902, -0.943, 5.513], [-6.528, 1.843, 5.378], [-1.629, -0.947, 5.522], [-3.186, 1.844, 5.467], [-4.832, 4.73, 5.482], [-4.875, 2.786, 7.607], [-3.36, -0.051, 7.992], [-3.214, 1.828, 7.516], [-4.975, -0.957, 7.521], [-1.622, 2.751, 8.282], [-1.516, 4.63, 7.676], [-6.481, -3.709, 7.494], [-4.798, 4.734, 7.542], [-4.876, -2.8, 8.126], [-3.138, 5.582, 8.192], [-6.443, 0.104, 8.311], [-6.53, 1.842, 7.371], [-1.646, -0.929, 7.555], [0.033, 0.04, 7.986], [-5.555, 1.446, 9.894], [-2.454, 6.299, 10.03], [-4.768, -3.369, 10.067], [-1.255, 8.481, 10.074], [-3.685, -0.769, 10.069], [-3.296, 3.719, 10.149], [-5.231, 3.367, 10.356], [-1.414, 1.783, 10.1], [-1.75, -0.265, 10.421], [-6.446, -0.457, 11.025], [-0.799, 6.981, 11.413], [-4.583, 0.509, 11.559], [-3.085, 5.241, 11.66], [-4.032, -2.282, 11.644], [0.233, 1.532, 11.588], [-2.542, 2.435, 11.666], [-0.355, 4.26, 12.84], [-5.194, 3.346, 13.006], [-1.925, -0.39, 13.044], [-4.375, -0.863, 13.808], [-2.768, 3.808, 13.845], [-1.133, 8.482, 13.76], [-5.98, 1.002, 13.779], [-4.373, 5.683, 13.87], [-1.135, 1.958, 13.817], [-3.571, 1.469, 14.634], [-1.9, 6.119, 14.603], [-5.2, -3.184, 14.618], [-5.756, -0.442, 15.999], [-4.154, 4.232, 16.05], [-0.894, 0.511, 16.016], [-6.238, 2.433, 15.988], [-2.973, -1.292, 16.04], [-1.365, 3.382, 16.035], [-1.947, 6.146, 17.411], [-5.176, -3.199, 17.419], [-3.558, 1.475, 17.427], [-5.992, 1.005, 18.22], [-4.373, 5.681, 18.242], [-1.13, 1.941, 18.232], [-1.13, 8.484, 18.22], [-4.375, -0.861, 18.232], [-2.752, 3.81, 18.24], [-5.183, 3.34, 19.043], [-1.937, -0.395, 19.035], [-0.323, 4.282, 19.034], [-0.91, 7.048, 20.438], [-4.152, -2.297, 20.444], [-2.529, 2.364, 20.441], [0.266, 1.503, 20.434], [-4.606, 0.571, 20.449], [-2.982, 5.242, 20.441]]}, "structure_relaxed_in_r2scan": {"lattice_angstrom": [[-1.619, 8.415, 0.0], [-6.478, -5.61, 0.0], [2.915, 7.183, 37.533]], "species": ["Ta", "Ta", "Ta", "Si", "Si", "Si", "Si", "Si", "Si", "Ta", "Ta", "Ta", "Ta", "Ta", "Ta", "Ta", "Ta", "Ta", "O", "O", "O", "O", "O", "O", "O", "O", "Zn", "Zn", "Zn", "Zn", "Zn", "Zn", "Zn", "O", "O", "O", "O", "O", "O", "O", "Zn", "Zn", "Zn", "Zn", "Zn", "Zn", "Zn", "O", "O", "O", "O", "O", "O", "O", "Zn", "Zn", "Zn", "Zn", "Zn", "Zn", "Zn", "O", "O", "O", "O", "O", "O", "O", "Zn", "Zn", "Zn", "Zn", "Zn", "Zn", "Zn", "O", "O", "O", "O", "O", "O", "O", "Zn", "Zn", "Zn", "Zn", "Zn", "Zn", "Zn", "O", "O", "O", "O", "O", "O", "O", "Zn", "Zn", "Zn", "Zn", "Zn", "Zn", "Zn", "O", "O", "O", "O", "O", "O", "O", "Zn", "Zn", "Zn", "Zn", "Zn", "Zn", "Zn", "Zn", "Zn", "O", "O", "Zn", "O", "O", "O", "Zn", "Zn", "Zn", "O", "O", "Zn", "O", "O", "O", "O", "O", "O", "Ta", "O", "Ta", "O", "Ta", "Ta", "Ta", "Ta", "Ta", "Ta", "Ta", "Ta", "Ta", "Si", "Si", "Si", "Si", "Si", "Si", "Ta", "Ta", "Ta", "Ta", "Ta", "Ta", "Ta", "Ta", "Ta", "Ta", "Ta", "Ta", "Si", "Si", "Si", "Si", "Si", "Si", "Ta", "Ta", "Ta", "Ta", "Ta", "Ta", "Ta", "Ta", "Ta"], "cartesian_positions_angstrom": [[-3.397, -2.72, -15.687], [-6.645, 1.028, -15.696], [-1.792, 1.954, -15.647], [-0.941, 4.283, -14.912], [-5.791, 3.377, -14.894], [-5.817, -3.224, -14.897], [-2.584, -0.409, -14.865], [-2.609, 6.116, -14.871], [-4.188, 1.468, -14.877], [-5.056, -0.858, -14.031], [-0.124, 0.021, -14.057], [-3.343, 3.802, -13.988], [-0.739, 2.711, -12.703], [-4.47, -3.563, -12.724], [-5.47, 1.975, -12.71], [-1.248, 5.704, -12.699], [-2.431, -1.848, -12.682], [-2.891, 0.837, -12.638], [-7.409, 2.081, -12.322], [-2.191, 3.947, -12.217], [-5.719, -2.829, -11.248], [-4.314, 1.641, -11.239], [-2.724, 6.183, -11.218], [-1.598, 1.601, -11.145], [-3.152, -0.675, -11.078], [-6.754, -0.026, -10.697], [-5.013, -0.89, -10.362], [-4.67, 4.416, -10.302], [-6.242, -4.333, -10.028], [-1.438, -0.641, -10.026], [-3.026, 2.497, -9.968], [-1.994, 4.693, -9.943], [-6.942, 1.816, -9.9], [-4.864, -0.957, -8.362], [-4.878, 4.688, -8.246], [-6.485, -3.735, -8.136], [-3.222, 1.846, -8.112], [-1.634, -0.931, -8.102], [-6.436, 1.822, -7.999], [-1.614, 4.725, -7.995], [-4.852, -2.789, -7.591], [-3.301, -0.025, -7.564], [-4.832, 2.84, -7.524], [-6.403, -0.06, -7.479], [-1.604, 2.813, -7.483], [-3.302, 5.607, -7.482], [-1.609, 8.416, -7.438], [-4.854, -2.799, -5.595], [-6.456, -0.02, -5.505], [-3.256, -0.007, -5.573], [-4.849, 2.818, -5.54], [0.002, 0.002, -5.488], [-1.617, 2.8, -5.511], [-3.258, 5.618, -5.514], [-6.462, -3.723, -4.907], [-1.626, 4.681, -4.914], [-4.843, -0.955, -4.895], [-6.458, 1.86, -4.913], [-1.638, -0.924, -4.906], [-3.242, 1.859, -4.916], [-4.876, 4.677, -4.904], [-6.478, -3.74, -2.929], [-1.619, 4.675, -2.929], [-4.858, -0.935, -2.929], [-6.478, 1.87, -2.929], [-1.619, -0.935, -2.929], [-3.239, 1.87, -2.929], [-4.858, 4.675, -2.929], [-4.858, -2.805, -2.296], [-6.478, 0.0, -2.296], [-3.239, 0.0, -2.296], [-4.858, 2.805, -2.296], [0.0, 0.0, -2.296], [-1.619, 2.805, -2.296], [-3.239, 5.61, -2.296], [-4.858, -2.805, -0.316], [-6.478, 0.0, -0.316], [-3.239, 0.0, -0.316], [-4.858, 2.805, -0.316], [0.0, 0.0, -0.316], [-1.619, 2.805, -0.316], [-3.239, 5.61, -0.316], [-6.478, -3.74, 0.316], [-1.619, 4.675, 0.316], [-4.858, -0.935, 0.316], [-6.478, 1.87, 0.316], [-1.619, -0.935, 0.316], [-3.239, 1.87, 0.316], [-4.858, 4.675, 0.316], [-6.478, -3.74, 2.296], [-1.619, 4.675, 2.296], [-4.858, -0.935, 2.296], [-6.478, 1.87, 2.296], [-1.619, -0.935, 2.296], [-3.239, 1.87, 2.296], [-4.858, 4.675, 2.296], [-4.858, -2.805, 2.929], [-6.478, 0.0, 2.929], [-3.239, 0.0, 2.929], [-4.858, 2.805, 2.929], [0.0, 0.0, 2.929], [-1.619, 2.805, 2.929], [-3.239, 5.61, 2.929], [-4.788, -2.894, 4.92], [-6.472, -0.081, 4.898], [-3.2, -0.113, 4.937], [-4.82, 2.745, 4.93], [0.038, -0.091, 4.911], [-1.542, 2.772, 4.906], [-3.172, 5.5, 4.944], [-6.426, -3.825, 5.486], [-1.555, 4.604, 5.655], [-4.882, -1.021, 5.486], [-6.436, 1.771, 5.51], [-1.551, -1.052, 5.525], [-3.159, 1.806, 5.385], [-4.796, 4.611, 5.586], [-4.689, 2.553, 7.936], [-3.225, -0.176, 7.768], [-3.067, 1.703, 7.365], [-4.894, -1.056, 7.486], [-1.498, 2.608, 8.142], [-1.457, 4.507, 7.671], [-6.378, -3.908, 7.453], [-4.755, 4.54, 7.633], [-4.832, -2.904, 8.084], [-3.066, 5.411, 8.34], [-6.374, -0.094, 8.46], [-6.358, 1.667, 7.489], [-1.517, -1.11, 7.557], [0.17, -0.148, 8.095], [-4.31, 1.988, 9.971], [-2.503, 6.662, 10.133], [-5.013, -3.092, 10.086], [-0.757, 8.579, 10.003], [-3.924, -0.624, 10.135], [-3.266, 4.171, 10.118], [-5.319, 3.672, 10.422], [-1.487, 1.698, 9.985], [-2.079, -0.216, 10.396], [-6.412, 0.284, 10.4], [-1.003, 7.193, 11.578], [-4.765, 0.724, 11.594], [-3.237, 5.458, 11.718], [-4.222, -2.111, 11.691], [0.069, 1.612, 11.51], [-2.691, 2.608, 11.514], [-0.457, 4.459, 12.873], [-5.334, 3.545, 13.05], [-2.097, -0.235, 13.055], [-4.538, -0.678, 13.821], [-2.884, 3.977, 13.796], [-1.281, 8.66, 13.776], [-6.141, 1.175, 13.801], [-4.532, 5.858, 13.917], [-1.286, 2.13, 13.729], [-3.7, 1.643, 14.583], [-2.063, 6.304, 14.587], [-5.386, -3.0, 14.574], [-5.883, -0.247, 16.011], [-4.267, 4.397, 16.048], [-1.019, 0.706, 15.98], [-6.417, 2.584, 16.032], [-3.162, -1.116, 16.05], [-1.553, 3.536, 15.998], [-2.095, 6.32, 17.456], [-5.324, -3.047, 17.446], [-3.729, 1.64, 17.455], [-6.15, 1.166, 18.239], [-4.52, 5.841, 18.224], [-1.289, 2.096, 18.201], [-1.289, 8.649, 18.235], [-4.53, -0.7, 18.243], [-2.899, 3.974, 18.243], [-5.334, 3.51, 19.026], [-2.097, -0.244, 19.01], [-0.472, 4.422, 19.011], [-1.026, 7.235, 20.454], [-4.255, -2.125, 20.432], [-2.647, 2.54, 20.434], [0.063, 1.67, 20.429], [-4.778, 0.719, 20.465], [-3.162, 5.396, 20.449]]}}], "notes_on_the_results": {"notes": ["in cell 1 the two interfaces together hold much more O than the semiconductor's formula gives, as the search could add and remove atoms; a real contact with less O to draw on could have another barrier", "at electron barriers under 0.37 eV the Fermi level is inside r²SCAN's own conduction band, whose electrons may hold the barrier up", "a negative interface energy may mean that the two crystals gain by reacting, or may come from where a free chemical potential was put in its range. The barrier is that of the arrangements found, and another search could give a different one", "the search could add or remove atoms at the chemical potentials given, as if from a reservoir, and the interface energy includes what that gained; had the two crystals been their only source, with pure elements left over, the same cells would give 1.23 J/m², or less if those elements reacted in turn"]}, "run_times": ["structure search with the learned potential PET-MAD (183 atoms): 925 s on 16 vCPUs (AMD EPYC).", "r²SCAN relaxation in our DFT code (183 atoms): 652 s on 16 vCPUs (AMD EPYC).", "r²SCAN single point in our DFT code (183 atoms): 1,641 s on 16 vCPUs (AMD EPYC)."]}